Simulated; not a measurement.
{"formula": "KErS2", "space_group": "R-3m", "property": "band gap", "method": {"name": "HSE06, without phonons or spin–orbit coupling", "program": "our DFT code", "known_error": "In our tests on six semiconductors with 4f electrons in the core, HSE06's gap was narrower than the measured one, mostly an edge of absorption, by 0.35 eV on average and by up to 0.6."}, "notes": ["Real 4f levels can lie within the gap, and absorb light below it.", "Coordinates of k are in the reciprocal axes of the conventional cell.", "The remaining notes are on the crystal's structure and ground state.", "Er is calculated as trivalent, with its 4f electrons held in the core, so their moment and levels are left out. Its PAW file is pslibrary's, regenerated with an added f projector that was set by agreement with VASP."], "values": {"band_gap_eV": 3.26, "gap_type": "indirect", "valence_top_at": "Γ", "conduction_bottom_at": "zone-boundary point k = (0, 0.5, 1)", "least_direct_gap_eV": 4.09, "least_direct_gap_at": "zone-boundary point k = (0, 0.5, 1)"}, "structure": {"cell": {"a": 3.978, "c": 21.777}, "sites": [["K", "3a", 0, 0, 0], ["Er", "3b", 0, 0, 0.5], ["S", "6c", 0, 0, 0.2341]], "relaxed_in": "r²SCAN+rVV10", "starting_structure": "a measured one from the Crystallography Open Database"}, "ground_state": {"method": "r²SCAN+rVV10", "program": "our DFT code", "energy_above_hull_meV_per_atom": 0, "band_gap_eV": 2.66, "magnetic_order_without_4f_moments": "none"}, "run_times": {"this_property": ["Our DFT code, HSE06 single point with band energies (4 atoms, 108 k-points, bands at 3 k-points): 18 s on 16 vCPUs (AMD EPYC)."]}}